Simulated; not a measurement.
{"material": "amorphous Si₀.₈Zn₀.₂O₁.₈ on 4H-SiC", "family": "amorphous insulators on GaN and silicon carbide", "design": {"channel": "4H-SiC", "host": "Si", "guest": "Zn", "share": 0.2, "nitrogen": 0}, "what": "one periodic stack of amorphous Si₀.₈Zn₀.₂O₁.₈ and 4H-SiC(0001), with two interfaces", "formula": "Zn8C120H24O84Si152", "method": "Quenched from the melt with the learned potential PET-MAD, and partly relaxed in r²SCAN with the channel's inner planes held. The barriers use this stack's line-up, HSE06 edges for the channel, and dielectric-dependent PBE0 edges for the vibrating glass. The channel is two mirrored halves, whose backs are capped with hydrogen and face each other across a gap.", "check_against_measurements": {"summary": "Barriers for holes were compared with 18 photoemission values from three groups, mostly of simple oxides on GaN. A change of insulator within one group's values was 0.63 eV off, against 1.03 eV for predicting no change, but among the metal oxides alone it was hardly better than predicting no change. Barriers for electrons failed the same check (1.6 eV off, no better than no change), and oxynitrides, the interface's own dipole and the other properties are unchecked.", "properties": {"barrier for holes": {"bar": "missed, with an error in a change of 0.63 eV, where 0.5 was allowed and predicting no change gives 1.03", "least_change_taken_as_resolved": "0.65 eV"}}, "failed": {"barrier for electrons": "an error in a change of 1.63 eV, against a bar of 0.50 and 1.60 for predicting no change"}}, "known_limit": "Against 12 measured cases on GaN and SiC, ten of this method's conduction edges were within about 0.8 eV, as often high as low. MgO's was about 3 eV too low, and that of an oxide of Al and Ti 1.5 eV too high. So a change in the barrier for electrons between insulators was no better than predicting none.", "caveats": ["By our own rule, a cell is partly crystallised if its cations' strongest Bragg peak is over half a perfect crystal's. Glassy ones have 0.15 to 0.4 of it, and some lie between.", "The hybrid's gaps of these glasses can miss those of real films by about 2 eV either way. Silica's is 9.9 eV against a measured 8.9 (Afanas'ev and Stesmans, 2000), and MgO's barriers on GaN are 2.3 eV for holes and 0.1 for electrons, against a measured 1.2 and 2.8 (Supardan and colleagues, 2019)."], "against_photoemission": "This very pair wasn't compared. In the check's SiO₂ on 4H-SiC, the insulator's conduction edge over the channel's valence edge is 0.13 eV above one group's measured value, and the barrier for holes is 0.88 eV above one group's measured value. This design may miss by another amount.", "quench_ps": 13.8, "partly_crystallised": false, "strongest_bragg_peak_of_the_cations": 0.195, "barriers_ev": {"electrons": 3.329, "holes": 1.816}, "r2scan_gap_at_one_k_point_ev": 0.401, "largest_force_left_ev_angstrom": 0.076, "structure_from_learned_potential": {"lattice_angstrom": [[9.228, 5.328, 0.0], [-9.228, 5.328, 0.0], [0.0, 0.0, 47.367]], "sites_fractional": [["Si", 0.0008, 0.503, 0.5778], ["Si", 0.1759, 0.8434, 0.5794], ["Si", 0.0032, 0.0033, 0.5713], ["Si", 0.162, 0.3279, 0.5806], ["Si", 0.3349, 0.6683, 0.5809], ["Si", 0.3363, 0.1684, 0.576], ["Si", 0.5058, 0.5058, 0.5797], ["Si", 0.6677, 0.8319, 0.5784], ["Si", 0.5007, 0.0034, 0.5772], ["Si", 0.6695, 0.3367, 0.5776], ["Si", 0.8323, 0.6672, 0.5769], ["Si", 0.836, 0.1772, 0.5794], ["C", 0.1695, 0.6716, 0.567], ["C", 0.3357, 0.0024, 0.563], ["C", 0.169, 0.1688, 0.5641], ["C", 0.3328, 0.4988, 0.5679], ["C", 0.5018, 0.8344, 0.5662], ["C", 0.503, 0.3384, 0.5656], ["C", 0.6678, 0.6691, 0.5637], ["C", 0.8349, 0.0056, 0.5673], ["C", 0.6689, 0.1691, 0.5648], ["C", 0.8352, 0.5031, 0.5642], ["C", 0.0034, 0.8352, 0.5659], ["C", 0.0023, 0.3365, 0.5651], ["Si", 0.1677, 0.6677, 0.5261], ["Si", 0.3338, 0.9999, 0.5244], ["Si", 0.1673, 0.1675, 0.5243], ["Si", 0.333, 0.5, 0.5266], ["Si", 0.4996, 0.8326, 0.5258], ["Si", 0.5011, 0.3348, 0.5254], ["Si", 0.6658, 0.6662, 0.5248], ["Si", 0.833, 0.0013, 0.5251], ["Si", 0.6672, 0.1674, 0.5252], ["Si", 0.8332, 0.5001, 0.5249], ["Si", 0.0011, 0.8333, 0.5248], ["Si", 0.0004, 0.3341, 0.5255], ["C", 0.1667, 0.5, 0.5122], ["C", 0.3333, 0.8333, 0.5122], ["C", 0.1667, 1.0, 0.5122], ["C", 0.3333, 0.3333, 0.5122], ["C", 0.5, 0.6667, 0.5122], ["C", 0.5, 0.1667, 0.5122], ["C", 0.6667, 0.5, 0.5122], ["C", 0.8333, 0.8333, 0.5122], ["C", 0.6667, 1.0, 0.5122], ["C", 0.8333, 0.3333, 0.5122], ["C", 0.0, 0.6667, 0.5122], ["C", 0.0, 0.1667, 0.5122], ["Si", 0.1667, 0.5, 0.4722], ["Si", 0.3333, 0.8333, 0.4722], ["Si", 0.1667, 1.0, 0.4722], ["Si", 0.3333, 0.3333, 0.4722], ["Si", 0.5, 0.6667, 0.4722], ["Si", 0.5, 0.1667, 0.4722], ["Si", 0.6667, 0.5, 0.4722], ["Si", 0.8333, 0.8333, 0.4722], ["Si", 0.6667, 1.0, 0.4722], ["Si", 0.8333, 0.3333, 0.4722], ["Si", 0.0, 0.6667, 0.4722], ["Si", 0.0, 0.1667, 0.4722], ["C", 0.1667, 0.6667, 0.4589], ["C", 0.3333, 0.0, 0.4589], ["C", 0.1667, 0.1667, 0.4589], ["C", 0.3333, 0.5, 0.4589], ["C", 0.5, 0.8333, 0.4589], ["C", 0.5, 0.3333, 0.4589], ["C", 0.6667, 0.6667, 0.4589], ["C", 0.8333, 0.0, 0.4589], ["C", 0.6667, 0.1667, 0.4589], ["C", 0.8333, 0.5, 0.4589], ["C", 0.0, 0.8333, 0.4589], ["C", 0.0, 0.3333, 0.4589], ["Si", 0.1667, 0.6667, 0.4191], ["Si", 0.3333, 0.0, 0.4191], ["Si", 0.1667, 0.1667, 0.4191], ["Si", 0.3333, 0.5, 0.4191], ["Si", 0.5, 0.8333, 0.4191], ["Si", 0.5, 0.3333, 0.4191], ["Si", 0.6667, 0.6667, 0.4191], ["Si", 0.8333, 0.0, 0.4191], ["Si", 0.6667, 0.1667, 0.4191], ["Si", 0.8333, 0.5, 0.4191], ["Si", 0.0, 0.8333, 0.4191], ["Si", 0.0, 0.3333, 0.4191], ["C", 1.0, 0.5, 0.4059], ["C", 0.1667, 0.8333, 0.4059], ["C", 0.0, 0.0, 0.4059], ["C", 0.1667, 0.3333, 0.4059], ["C", 0.3333, 0.6667, 0.4059], ["C", 0.3333, 0.1667, 0.4059], ["C", 0.5, 0.5, 0.4059], ["C", 0.6667, 0.8333, 0.4059], ["C", 0.5, 1.0, 0.4059], ["C", 0.6667, 0.3333, 0.4059], ["C", 0.8333, 0.6667, 0.4059], ["C", 0.8333, 0.1667, 0.4059], ["Si", 1.0, 0.5, 0.3659], ["Si", 0.1667, 0.8333, 0.3659], ["Si", 0.0, 0.0, 0.3659], ["Si", 0.1667, 0.3333, 0.3659], ["Si", 0.3333, 0.6667, 0.3659], ["Si", 0.3333, 0.1667, 0.3659], ["Si", 0.5, 0.5, 0.3659], ["Si", 0.6667, 0.8333, 0.3659], ["Si", 0.5, 1.0, 0.3659], ["Si", 0.6667, 0.3333, 0.3659], ["Si", 0.8333, 0.6667, 0.3659], ["Si", 0.8333, 0.1667, 0.3659], ["C", 0.1667, 0.6667, 0.3526], ["C", 0.3333, 0.0, 0.3526], ["C", 0.1667, 0.1667, 0.3526], ["C", 0.3333, 0.5, 0.3526], ["C", 0.5, 0.8333, 0.3526], ["C", 0.5, 0.3333, 0.3526], ["C", 0.6667, 0.6667, 0.3526], ["C", 0.8333, 0.0, 0.3526], ["C", 0.6667, 0.1667, 0.3526], ["C", 0.8333, 0.5, 0.3526], ["C", 0.0, 0.8333, 0.3526], ["C", 0.0, 0.3333, 0.3526], ["H", 0.1667, 0.6667, 0.33], ["H", 0.3333, 0.0, 0.33], ["H", 0.1667, 0.1667, 0.33], ["H", 0.3333, 0.5, 0.33], ["H", 0.5, 0.8333, 0.33], ["H", 0.5, 0.3333, 0.33], ["H", 0.6667, 0.6667, 0.33], ["H", 0.8333, 0.0, 0.33], ["H", 0.6667, 0.1667, 0.33], ["H", 0.8333, 0.5, 0.33], ["H", 0.0, 0.8333, 0.33], ["H", 0.0, 0.3333, 0.33], ["Si", 0.9923, 0.5014, 0.9992], ["Si", 0.1661, 0.8314, 0.9988], ["Si", 0.0013, 0.0039, 0.9999], ["Si", 0.1661, 0.3338, 0.9995], ["Si", 0.3336, 0.6687, 0.9989], ["Si", 0.3299, 0.1689, 0.0009], ["Si", 0.4993, 0.5126, 0.9976], ["Si", 0.6694, 0.833, 0.0011], ["Si", 0.4991, 0.0086, 0.0017], ["Si", 0.6674, 0.3401, 1.0], ["Si", 0.8311, 0.6692, 0.0017], ["Si", 0.8219, 0.1596, 0.9981], ["C", 0.1644, 0.6646, 0.012], ["C", 0.3294, 0.0008, 0.0134], ["C", 0.1655, 0.1693, 0.0143], ["C", 0.3302, 0.502, 0.0128], ["C", 0.5, 0.8374, 0.0125], ["C", 0.4982, 0.3389, 0.0111], ["C", 0.6653, 0.6671, 0.0147], ["C", 0.834, 0.0019, 0.013], ["C", 0.6665, 0.1723, 0.0138], ["C", 0.832, 0.5025, 0.0146], ["C", 0.0014, 0.8363, 0.0125], ["C", 0.9943, 0.3318, 0.0101], ["Si", 0.1662, 0.6659, 0.0527], ["Si", 0.3322, 0.9999, 0.0533], ["Si", 0.1665, 0.1672, 0.0536], ["Si", 0.3329, 0.5003, 0.0528], ["Si", 0.4997, 0.8337, 0.0529], ["Si", 0.4999, 0.3351, 0.0524], ["Si", 0.666, 0.6661, 0.0536], ["Si", 0.8337, 0.0005, 0.053], ["Si", 0.6673, 0.168, 0.0534], ["Si", 0.8332, 0.5001, 0.0537], ["Si", 0.0006, 0.8342, 0.0529], ["Si", 0.9987, 0.3329, 0.0521], ["C", 0.1667, 0.5, 0.0663], ["C", 0.3333, 0.8333, 0.0663], ["C", 0.1667, 1.0, 0.0663], ["C", 0.3333, 0.3333, 0.0663], ["C", 0.5, 0.6667, 0.0663], ["C", 0.5, 0.1667, 0.0663], ["C", 0.6667, 0.5, 0.0663], ["C", 0.8333, 0.8333, 0.0663], ["C", 0.6667, 1.0, 0.0663], ["C", 0.8333, 0.3333, 0.0663], ["C", 0.0, 0.6667, 0.0663], ["C", 0.0, 0.1667, 0.0663], ["Si", 0.1667, 0.5, 0.1063], ["Si", 0.3333, 0.8333, 0.1063], ["Si", 0.1667, 1.0, 0.1063], ["Si", 0.3333, 0.3333, 0.1063], ["Si", 0.5, 0.6667, 0.1063], ["Si", 0.5, 0.1667, 0.1063], ["Si", 0.6667, 0.5, 0.1063], ["Si", 0.8333, 0.8333, 0.1063], ["Si", 0.6667, 1.0, 0.1063], ["Si", 0.8333, 0.3333, 0.1063], ["Si", 0.0, 0.6667, 0.1063], ["Si", 0.0, 0.1667, 0.1063], ["C", 0.1667, 0.6667, 0.1196], ["C", 0.3333, 0.0, 0.1196], ["C", 0.1667, 0.1667, 0.1196], ["C", 0.3333, 0.5, 0.1196], ["C", 0.5, 0.8333, 0.1196], ["C", 0.5, 0.3333, 0.1196], ["C", 0.6667, 0.6667, 0.1196], ["C", 0.8333, 0.0, 0.1196], ["C", 0.6667, 0.1667, 0.1196], ["C", 0.8333, 0.5, 0.1196], ["C", 0.0, 0.8333, 0.1196], ["C", 0.0, 0.3333, 0.1196], ["Si", 0.1667, 0.6667, 0.1595], ["Si", 0.3333, 0.0, 0.1595], ["Si", 0.1667, 0.1667, 0.1595], ["Si", 0.3333, 0.5, 0.1595], ["Si", 0.5, 0.8333, 0.1595], ["Si", 0.5, 0.3333, 0.1595], ["Si", 0.6667, 0.6667, 0.1595], ["Si", 0.8333, 0.0, 0.1595], ["Si", 0.6667, 0.1667, 0.1595], ["Si", 0.8333, 0.5, 0.1595], ["Si", 0.0, 0.8333, 0.1595], ["Si", 0.0, 0.3333, 0.1595], ["C", 1.0, 0.5, 0.1726], ["C", 0.1667, 0.8333, 0.1726], ["C", 0.0, 0.0, 0.1726], ["C", 0.1667, 0.3333, 0.1726], ["C", 0.3333, 0.6667, 0.1726], ["C", 0.3333, 0.1667, 0.1726], ["C", 0.5, 0.5, 0.1726], ["C", 0.6667, 0.8333, 0.1726], ["C", 0.5, 1.0, 0.1726], ["C", 0.6667, 0.3333, 0.1726], ["C", 0.8333, 0.6667, 0.1726], ["C", 0.8333, 0.1667, 0.1726], ["Si", 1.0, 0.5, 0.2126], ["Si", 0.1667, 0.8333, 0.2126], ["Si", 0.0, 0.0, 0.2126], ["Si", 0.1667, 0.3333, 0.2126], ["Si", 0.3333, 0.6667, 0.2126], ["Si", 0.3333, 0.1667, 0.2126], ["Si", 0.5, 0.5, 0.2126], ["Si", 0.6667, 0.8333, 0.2126], ["Si", 0.5, 1.0, 0.2126], ["Si", 0.6667, 0.3333, 0.2126], ["Si", 0.8333, 0.6667, 0.2126], ["Si", 0.8333, 0.1667, 0.2126], ["C", 0.1667, 0.6667, 0.2259], ["C", 0.3333, 0.0, 0.2259], ["C", 0.1667, 0.1667, 0.2259], ["C", 0.3333, 0.5, 0.2259], ["C", 0.5, 0.8333, 0.2259], ["C", 0.5, 0.3333, 0.2259], ["C", 0.6667, 0.6667, 0.2259], ["C", 0.8333, 0.0, 0.2259], ["C", 0.6667, 0.1667, 0.2259], ["C", 0.8333, 0.5, 0.2259], ["C", 0.0, 0.8333, 0.2259], ["C", 0.0, 0.3333, 0.2259], ["H", 0.1667, 0.6667, 0.2485], ["H", 0.3333, 0.0, 0.2485], ["H", 0.1667, 0.1667, 0.2485], ["H", 0.3333, 0.5, 0.2485], ["H", 0.5, 0.8333, 0.2485], ["H", 0.5, 0.3333, 0.2485], ["H", 0.6667, 0.6667, 0.2485], ["H", 0.8333, 0.0, 0.2485], ["H", 0.6667, 0.1667, 0.2485], ["H", 0.8333, 0.5, 0.2485], ["H", 0.0, 0.8333, 0.2485], ["H", 0.0, 0.3333, 0.2485], ["O", 0.659, 0.4818, 0.8727], ["Zn", 0.3323, 0.9931, 0.9449], ["O", 0.8401, 0.3777, 0.6592], ["O", 0.6842, 0.3177, 0.7546], ["Si", 0.8196, 0.5167, 0.9519], ["Si", 0.7775, 0.3886, 0.6903], ["O", 0.977, 0.7045, 0.7451], ["O", 0.6794, 0.674, 0.8261], ["O", 0.0098, 0.2614, 0.6763], ["O", 0.2017, 0.5188, 0.6602], ["O", 0.3442, 0.6256, 0.8134], ["Si", 0.7845, 0.3439, 0.8385], ["O", 0.7314, 0.7015, 0.6588], ["Si", 0.551, 0.3458, 0.7624], ["Si", 0.3739, 0.7078, 0.783], ["O", 0.8616, 0.7286, 0.7935], ["O", 0.9788, 0.4872, 0.612], ["O", 0.645, 0.1491, 0.9182], ["O", 0.6172, 0.4959, 0.7798], ["O", 0.3066, 0.1576, 0.9657], ["Si", 0.0833, 0.0795, 0.8415], ["O", 0.1704, 0.3122, 0.9648], ["O", 0.218, 0.6234, 0.765], ["O", 0.5425, 0.8832, 0.9363], ["O", 0.3964, 0.0968, 0.6554], ["Si", 0.1384, 0.4721, 0.7476], ["O", 0.9135, 0.4097, 0.8614], ["Si", 0.1654, 0.1673, 0.9522], ["Si", 0.6858, 0.6781, 0.6265], ["Si", 0.5181, 0.7299, 0.6977], ["Si", 0.8198, 0.8282, 0.8153], ["O", 0.2008, 0.8791, 0.6135], ["O", 0.4796, 0.694, 0.6637], ["O", 0.83, 0.6575, 0.9674], ["O", 0.6781, 0.8165, 0.6125], ["O", 0.7806, 0.1258, 0.9643], ["O", 0.4619, 0.3274, 0.8349], ["Si", 0.3102, 0.8419, 0.6949], ["Si", 0.1509, 0.407, 0.687], ["Si", 0.52, 0.7171, 0.9484], ["O", 0.1709, 0.0674, 0.8678], ["O", 0.0219, 0.0261, 0.9653], ["O", 0.8361, 0.2036, 0.6143], ["Si", 0.3665, 0.1917, 0.8136], ["Zn", 0.617, 0.0631, 0.8825], ["Si", 0.2622, 0.1113, 0.8962], ["O", 0.7475, 0.1007, 0.7496], ["O", 0.8554, 0.5559, 0.6985], ["O", 0.2835, 0.9832, 0.9079], ["O", 0.7475, 0.7344, 0.8873], ["O", 0.6913, 0.8507, 0.6988], ["O", 0.397, 0.0124, 0.7035], ["O", 0.138, 0.286, 0.6132], ["O", 0.1642, 0.8131, 0.8118], ["Zn", 0.0203, 0.1675, 0.6423], ["Zn", 0.8072, 0.1169, 0.6861], ["O", 0.4099, 0.8763, 0.7891], ["O", 0.3149, 0.8092, 0.6604], ["Si", 0.3452, 0.6761, 0.8463], ["O", 0.6329, 0.2406, 0.8584], ["O", 0.1808, 0.8234, 0.9645], ["O", 0.7825, 0.2389, 0.8146], ["O", 0.4987, 0.5524, 0.9646], ["Zn", 0.8605, 0.1249, 0.8221], ["Zn", 0.1656, 0.6579, 0.941], ["O", 0.5054, 0.0477, 0.9676], ["Si", 0.6319, 0.0522, 0.9444], ["Zn", 0.0551, 0.7558, 0.7802], ["Si", 0.8031, 0.2681, 0.7468], ["Si", 0.3732, 0.4294, 0.7248], ["O", 0.0157, 0.1808, 0.8454], ["O", 0.6901, 0.3411, 0.6119], ["O", 0.8855, 0.9932, 0.6614], ["O", 0.2731, 0.3639, 0.6962], ["O", 0.6893, 0.3661, 0.9654], ["O", 0.1793, 0.6039, 0.857], ["Si", 0.7218, 0.574, 0.8062], ["Zn", 0.6509, 0.9295, 0.7699], ["O", 0.0856, 0.5611, 0.9083], ["O", 0.4243, 0.2229, 0.7814], ["O", 0.3472, 0.6745, 0.9636], ["O", 0.4592, 0.6525, 0.8648], ["O", 0.9711, 0.3715, 0.7583], ["O", 0.7812, 0.9429, 0.8013], ["Si", 0.5142, 0.1235, 0.6804], ["O", 0.3324, 0.1552, 0.6098], ["O", 0.9705, 0.5146, 0.9639], ["O", 0.3954, 0.8488, 0.8443], ["O", 0.5125, 0.7332, 0.7656], ["O", 0.6279, 0.0749, 0.6714], ["O", 0.9316, 0.8258, 0.6982], ["O", 0.3377, 0.6737, 0.6151], ["O", 0.5393, 0.5337, 0.614], ["Si", 0.7946, 0.612, 0.8889], ["O", 0.1407, 0.7661, 0.7008], ["O", 0.6706, 0.8165, 0.9675], ["O", 0.4046, 0.777, 0.7093], ["O", 0.6556, 0.9141, 0.8783], ["O", 0.3981, 0.0678, 0.8244], ["O", 0.2555, 0.4136, 0.7491], ["Si", 0.8348, 0.3517, 0.6265], ["O", 0.4656, 0.3549, 0.7346], ["Si", 0.9772, 0.7129, 0.7123], ["Si", 0.8176, 0.8449, 0.6793], ["Si", 0.5368, 0.3229, 0.8648], ["O", 0.4833, 0.0103, 0.6111], ["O", 0.1241, 0.488, 0.7134], ["Si", 0.3316, 0.673, 0.6495], ["O", 0.5224, 0.6658, 0.9164], ["O", 0.801, 0.5407, 0.9195], ["O", 0.9513, 0.6573, 0.8747], ["O", 0.7714, 0.4716, 0.8215], ["O", 0.4206, 0.2507, 0.8893], ["O", 0.1964, 0.1384, 0.8144], ["O", 0.1805, 0.1646, 0.9189], ["Si", 0.0379, 0.5622, 0.8765], ["Si", 0.3337, 0.8996, 0.8177], ["O", 0.821, 0.296, 0.7117], ["Si", 0.351, 0.0267, 0.6252], ["Si", 0.5977, 0.7482, 0.8865], ["O", 0.4944, 0.5907, 0.7148], ["O", 0.6012, 0.2978, 0.6877], ["O", 0.8221, 0.6728, 0.611], ["O", 0.9559, 0.9133, 0.8354]]}, "structure_after_r2scan": {"lattice_angstrom": [[9.228, 5.328, 0.0], [-9.228, 5.328, 0.0], [0.0, 0.0, 47.367]], "sites_fractional": [["Si", 0.9989, 0.4989, 0.5786], ["Si", 0.1744, 0.8398, 0.5796], ["Si", 0.0026, 0.0009, 0.5719], ["Si", 0.159, 0.3219, 0.581], ["Si", 0.3329, 0.6635, 0.5814], ["Si", 0.3358, 0.1655, 0.5767], ["Si", 0.5042, 0.502, 0.5798], ["Si", 0.6666, 0.8281, 0.5791], ["Si", 0.4999, 0.0002, 0.5775], ["Si", 0.6684, 0.3334, 0.5781], ["Si", 0.8313, 0.6642, 0.5772], ["Si", 0.8343, 0.1727, 0.5793], ["C", 0.1679, 0.6679, 0.5673], ["C", 0.335, 0.9998, 0.5633], ["C", 0.169, 0.1657, 0.5641], ["C", 0.3309, 0.495, 0.5681], ["C", 0.5006, 0.831, 0.5667], ["C", 0.502, 0.3351, 0.5658], ["C", 0.6668, 0.6662, 0.5638], ["C", 0.8334, 0.0017, 0.5672], ["C", 0.6673, 0.1659, 0.5648], ["C", 0.8343, 0.5004, 0.5644], ["C", 0.0024, 0.8327, 0.566], ["C", 0.0012, 0.3335, 0.5652], ["Si", 0.1674, 0.667, 0.5263], ["Si", 0.3337, 0.9996, 0.5247], ["Si", 0.1675, 0.167, 0.5244], ["Si", 0.3325, 0.499, 0.5268], ["Si", 0.4995, 0.8319, 0.5261], ["Si", 0.501, 0.3342, 0.5256], ["Si", 0.6655, 0.6657, 0.525], ["Si", 0.8327, 0.0006, 0.5251], ["Si", 0.6669, 0.167, 0.5254], ["Si", 0.833, 0.4996, 0.5252], ["Si", 0.001, 0.833, 0.5248], ["Si", 0.0004, 0.3338, 0.5257], ["C", 0.1667, 0.5, 0.5122], ["C", 0.3333, 0.8333, 0.5122], ["C", 0.1667, 1.0, 0.5122], ["C", 0.3333, 0.3333, 0.5122], ["C", 0.5, 0.6667, 0.5122], ["C", 0.5, 0.1667, 0.5122], ["C", 0.6667, 0.5, 0.5122], ["C", 0.8333, 0.8333, 0.5122], ["C", 0.6667, 1.0, 0.5122], ["C", 0.8333, 0.3333, 0.5122], ["C", 0.0, 0.6667, 0.5122], ["C", 0.0, 0.1667, 0.5122], ["Si", 0.1667, 0.5, 0.4722], ["Si", 0.3333, 0.8333, 0.4722], ["Si", 0.1667, 1.0, 0.4722], ["Si", 0.3333, 0.3333, 0.4722], ["Si", 0.5, 0.6667, 0.4722], ["Si", 0.5, 0.1667, 0.4722], ["Si", 0.6667, 0.5, 0.4722], ["Si", 0.8333, 0.8333, 0.4722], ["Si", 0.6667, 1.0, 0.4722], ["Si", 0.8333, 0.3333, 0.4722], ["Si", 0.0, 0.6667, 0.4722], ["Si", 0.0, 0.1667, 0.4722], ["C", 0.1667, 0.6667, 0.4589], ["C", 0.3333, 0.0, 0.4589], ["C", 0.1667, 0.1667, 0.4589], ["C", 0.3333, 0.5, 0.4589], ["C", 0.5, 0.8333, 0.4589], ["C", 0.5, 0.3333, 0.4589], ["C", 0.6667, 0.6667, 0.4589], ["C", 0.8333, 0.0, 0.4589], ["C", 0.6667, 0.1667, 0.4589], ["C", 0.8333, 0.5, 0.4589], ["C", 0.0, 0.8333, 0.4589], ["C", 0.0, 0.3333, 0.4589], ["Si", 0.1667, 0.6667, 0.4191], ["Si", 0.3333, 0.0, 0.4191], ["Si", 0.1667, 0.1667, 0.4191], ["Si", 0.3333, 0.5, 0.4191], ["Si", 0.5, 0.8333, 0.4191], ["Si", 0.5, 0.3333, 0.4191], ["Si", 0.6667, 0.6667, 0.4191], ["Si", 0.8333, 0.0, 0.4191], ["Si", 0.6667, 0.1667, 0.4191], ["Si", 0.8333, 0.5, 0.4191], ["Si", 0.0, 0.8333, 0.4191], ["Si", 0.0, 0.3333, 0.4191], ["C", 1.0, 0.5, 0.4059], ["C", 0.1667, 0.8333, 0.4059], ["C", 0.0, 0.0, 0.4059], ["C", 0.1667, 0.3333, 0.4059], ["C", 0.3333, 0.6667, 0.4059], ["C", 0.3333, 0.1667, 0.4059], ["C", 0.5, 0.5, 0.4059], ["C", 0.6667, 0.8333, 0.4059], ["C", 0.5, 1.0, 0.4059], ["C", 0.6667, 0.3333, 0.4059], ["C", 0.8333, 0.6667, 0.4059], ["C", 0.8333, 0.1667, 0.4059], ["Si", 1.0, 0.5, 0.3659], ["Si", 0.1667, 0.8333, 0.3659], ["Si", 0.0, 0.0, 0.3659], ["Si", 0.1667, 0.3333, 0.3659], ["Si", 0.3333, 0.6667, 0.3659], ["Si", 0.3333, 0.1667, 0.3659], ["Si", 0.5, 0.5, 0.3659], ["Si", 0.6667, 0.8333, 0.3659], ["Si", 0.5, 1.0, 0.3659], ["Si", 0.6667, 0.3333, 0.3659], ["Si", 0.8333, 0.6667, 0.3659], ["Si", 0.8333, 0.1667, 0.3659], ["C", 0.1667, 0.6667, 0.3526], ["C", 0.3333, 0.0, 0.3526], ["C", 0.1667, 0.1667, 0.3526], ["C", 0.3333, 0.5, 0.3526], ["C", 0.5, 0.8333, 0.3526], ["C", 0.5, 0.3333, 0.3526], ["C", 0.6667, 0.6667, 0.3526], ["C", 0.8333, 0.0, 0.3526], ["C", 0.6667, 0.1667, 0.3526], ["C", 0.8333, 0.5, 0.3526], ["C", 0.0, 0.8333, 0.3526], ["C", 0.0, 0.3333, 0.3526], ["H", 0.1667, 0.6667, 0.33], ["H", 0.3333, 0.0, 0.33], ["H", 0.1667, 0.1667, 0.33], ["H", 0.3333, 0.5, 0.33], ["H", 0.5, 0.8333, 0.33], ["H", 0.5, 0.3333, 0.33], ["H", 0.6667, 0.6667, 0.33], ["H", 0.8333, 0.0, 0.33], ["H", 0.6667, 0.1667, 0.33], ["H", 0.8333, 0.5, 0.33], ["H", 0.0, 0.8333, 0.33], ["H", 0.0, 0.3333, 0.33], ["Si", 0.993, 0.4997, 0.9996], ["Si", 0.166, 0.829, 0.999], ["Si", 0.0011, 0.0021, 0.0], ["Si", 0.1663, 0.3316, 0.9995], ["Si", 0.3338, 0.6666, 0.9991], ["Si", 0.33, 0.1669, 0.0011], ["Si", 0.4991, 0.5099, 0.9982], ["Si", 0.6692, 0.8311, 0.0014], ["Si", 0.4996, 0.0064, 0.0017], ["Si", 0.6674, 0.3376, 0.0003], ["Si", 0.8305, 0.6668, 0.0017], ["Si", 0.822, 0.1575, 0.9984], ["C", 0.1648, 0.6629, 0.0124], ["C", 0.3298, 0.9993, 0.0134], ["C", 0.1656, 0.1675, 0.0145], ["C", 0.3297, 0.4997, 0.013], ["C", 0.5, 0.8359, 0.0127], ["C", 0.4983, 0.3369, 0.0114], ["C", 0.6657, 0.6656, 0.0149], ["C", 0.834, 0.0001, 0.0132], ["C", 0.6664, 0.1703, 0.014], ["C", 0.8321, 0.5007, 0.0149], ["C", 0.001, 0.8344, 0.0124], ["C", 0.9947, 0.3301, 0.0102], ["Si", 0.1662, 0.6655, 0.0527], ["Si", 0.3322, 0.9996, 0.0532], ["Si", 0.1665, 0.1669, 0.0535], ["Si", 0.3326, 0.4998, 0.0527], ["Si", 0.4997, 0.8335, 0.0529], ["Si", 0.4998, 0.3347, 0.0524], ["Si", 0.6662, 0.6658, 0.0536], ["Si", 0.8337, 0.0001, 0.053], ["Si", 0.6672, 0.1677, 0.0533], ["Si", 0.8331, 0.4999, 0.0537], ["Si", 0.0004, 0.8338, 0.0527], ["Si", 0.9987, 0.3325, 0.052], ["C", 0.1667, 0.5, 0.0663], ["C", 0.3333, 0.8333, 0.0663], ["C", 0.1667, 1.0, 0.0663], ["C", 0.3333, 0.3333, 0.0663], ["C", 0.5, 0.6667, 0.0663], ["C", 0.5, 0.1667, 0.0663], ["C", 0.6667, 0.5, 0.0663], ["C", 0.8333, 0.8333, 0.0663], ["C", 0.6667, 1.0, 0.0663], ["C", 0.8333, 0.3333, 0.0663], ["C", 0.0, 0.6667, 0.0663], ["C", 0.0, 0.1667, 0.0663], ["Si", 0.1667, 0.5, 0.1063], ["Si", 0.3333, 0.8333, 0.1063], ["Si", 0.1667, 1.0, 0.1063], ["Si", 0.3333, 0.3333, 0.1063], ["Si", 0.5, 0.6667, 0.1063], ["Si", 0.5, 0.1667, 0.1063], ["Si", 0.6667, 0.5, 0.1063], ["Si", 0.8333, 0.8333, 0.1063], ["Si", 0.6667, 1.0, 0.1063], ["Si", 0.8333, 0.3333, 0.1063], ["Si", 0.0, 0.6667, 0.1063], ["Si", 0.0, 0.1667, 0.1063], ["C", 0.1667, 0.6667, 0.1196], ["C", 0.3333, 0.0, 0.1196], ["C", 0.1667, 0.1667, 0.1196], ["C", 0.3333, 0.5, 0.1196], ["C", 0.5, 0.8333, 0.1196], ["C", 0.5, 0.3333, 0.1196], ["C", 0.6667, 0.6667, 0.1196], ["C", 0.8333, 0.0, 0.1196], ["C", 0.6667, 0.1667, 0.1196], ["C", 0.8333, 0.5, 0.1196], ["C", 0.0, 0.8333, 0.1196], ["C", 0.0, 0.3333, 0.1196], ["Si", 0.1667, 0.6667, 0.1595], ["Si", 0.3333, 0.0, 0.1595], ["Si", 0.1667, 0.1667, 0.1595], ["Si", 0.3333, 0.5, 0.1595], ["Si", 0.5, 0.8333, 0.1595], ["Si", 0.5, 0.3333, 0.1595], ["Si", 0.6667, 0.6667, 0.1595], ["Si", 0.8333, 0.0, 0.1595], ["Si", 0.6667, 0.1667, 0.1595], ["Si", 0.8333, 0.5, 0.1595], ["Si", 0.0, 0.8333, 0.1595], ["Si", 0.0, 0.3333, 0.1595], ["C", 1.0, 0.5, 0.1726], ["C", 0.1667, 0.8333, 0.1726], ["C", 0.0, 0.0, 0.1726], ["C", 0.1667, 0.3333, 0.1726], ["C", 0.3333, 0.6667, 0.1726], ["C", 0.3333, 0.1667, 0.1726], ["C", 0.5, 0.5, 0.1726], ["C", 0.6667, 0.8333, 0.1726], ["C", 0.5, 1.0, 0.1726], ["C", 0.6667, 0.3333, 0.1726], ["C", 0.8333, 0.6667, 0.1726], ["C", 0.8333, 0.1667, 0.1726], ["Si", 1.0, 0.5, 0.2126], ["Si", 0.1667, 0.8333, 0.2126], ["Si", 0.0, 0.0, 0.2126], ["Si", 0.1667, 0.3333, 0.2126], ["Si", 0.3333, 0.6667, 0.2126], ["Si", 0.3333, 0.1667, 0.2126], ["Si", 0.5, 0.5, 0.2126], ["Si", 0.6667, 0.8333, 0.2126], ["Si", 0.5, 1.0, 0.2126], ["Si", 0.6667, 0.3333, 0.2126], ["Si", 0.8333, 0.6667, 0.2126], ["Si", 0.8333, 0.1667, 0.2126], ["C", 0.1667, 0.6667, 0.2259], ["C", 0.3333, 0.0, 0.2259], ["C", 0.1667, 0.1667, 0.2259], ["C", 0.3333, 0.5, 0.2259], ["C", 0.5, 0.8333, 0.2259], ["C", 0.5, 0.3333, 0.2259], ["C", 0.6667, 0.6667, 0.2259], ["C", 0.8333, 0.0, 0.2259], ["C", 0.6667, 0.1667, 0.2259], ["C", 0.8333, 0.5, 0.2259], ["C", 0.0, 0.8333, 0.2259], ["C", 0.0, 0.3333, 0.2259], ["H", 0.1667, 0.6667, 0.2485], ["H", 0.3333, 0.0, 0.2485], ["H", 0.1667, 0.1667, 0.2485], ["H", 0.3333, 0.5, 0.2485], ["H", 0.5, 0.8333, 0.2485], ["H", 0.5, 0.3333, 0.2485], ["H", 0.6667, 0.6667, 0.2485], ["H", 0.8333, 0.0, 0.2485], ["H", 0.6667, 0.1667, 0.2485], ["H", 0.8333, 0.5, 0.2485], ["H", 0.0, 0.8333, 0.2485], ["H", 0.0, 0.3333, 0.2485], ["O", 0.6561, 0.4572, 0.8737], ["Zn", 0.3336, 0.9906, 0.9453], ["O", 0.8336, 0.3537, 0.6596], ["O", 0.6856, 0.2957, 0.7547], ["Si", 0.8202, 0.5113, 0.9522], ["Si", 0.7717, 0.3619, 0.691], ["O", 0.9659, 0.6684, 0.7461], ["O", 0.6809, 0.6529, 0.8264], ["O", 0.0064, 0.2381, 0.677], ["O", 0.1996, 0.4948, 0.6602], ["O", 0.3411, 0.5967, 0.814], ["Si", 0.7867, 0.3231, 0.8387], ["O", 0.725, 0.6821, 0.6592], ["Si", 0.5534, 0.3249, 0.7626], ["Si", 0.3716, 0.6775, 0.7834], ["O", 0.8654, 0.7077, 0.7942], ["O", 0.9752, 0.479, 0.6127], ["O", 0.6495, 0.1426, 0.9178], ["O", 0.6204, 0.4738, 0.7803], ["O", 0.3062, 0.1545, 0.966], ["Si", 0.0836, 0.0608, 0.8407], ["O", 0.172, 0.3092, 0.965], ["O", 0.2147, 0.5946, 0.7657], ["O", 0.5423, 0.8773, 0.9363], ["O", 0.3879, 0.0761, 0.6565], ["Si", 0.137, 0.4454, 0.7476], ["O", 0.9124, 0.3857, 0.8624], ["Si", 0.1663, 0.1646, 0.9519], ["Si", 0.6834, 0.6699, 0.6267], ["Si", 0.5139, 0.7092, 0.6977], ["Si", 0.8211, 0.8066, 0.8153], ["O", 0.1982, 0.8741, 0.6137], ["O", 0.4756, 0.6768, 0.6636], ["O", 0.8277, 0.651, 0.9676], ["O", 0.677, 0.8102, 0.6132], ["O", 0.7791, 0.1204, 0.9649], ["O", 0.4593, 0.2994, 0.8354], ["Si", 0.3024, 0.817, 0.6959], ["Si", 0.1499, 0.3836, 0.687], ["Si", 0.5203, 0.7119, 0.9486], ["O", 0.1691, 0.0542, 0.8679], ["O", 0.0228, 0.0251, 0.9655], ["O", 0.8319, 0.1941, 0.6141], ["Si", 0.3676, 0.1655, 0.8136], ["Zn", 0.6293, 0.0515, 0.8829], ["Si", 0.2576, 0.0949, 0.8965], ["O", 0.743, 0.0741, 0.7506], ["O", 0.8489, 0.5289, 0.6991], ["O", 0.2636, 0.9605, 0.9095], ["O", 0.7464, 0.7143, 0.8868], ["O", 0.6875, 0.8321, 0.6989], ["O", 0.3897, 0.9879, 0.7043], ["O", 0.1286, 0.2694, 0.6131], ["O", 0.1634, 0.7847, 0.8117], ["Zn", 0.0163, 0.1495, 0.6428], ["Zn", 0.8001, 0.0917, 0.6864], ["O", 0.4104, 0.8471, 0.7892], ["O", 0.3027, 0.7833, 0.6616], ["Si", 0.3434, 0.6499, 0.8467], ["O", 0.635, 0.2185, 0.8583], ["O", 0.1821, 0.8193, 0.9649], ["O", 0.7863, 0.2221, 0.8142], ["O", 0.4983, 0.5496, 0.9654], ["Zn", 0.8644, 0.1062, 0.8192], ["Zn", 0.1636, 0.6554, 0.9406], ["O", 0.5066, 0.0438, 0.9673], ["Si", 0.633, 0.0466, 0.9444], ["Zn", 0.0547, 0.7263, 0.7802], ["Si", 0.8007, 0.2415, 0.7471], ["Si", 0.3734, 0.4069, 0.7246], ["O", 0.0188, 0.1649, 0.8431], ["O", 0.6885, 0.3354, 0.6124], ["O", 0.8875, 0.971, 0.6619], ["O", 0.2715, 0.3396, 0.6961], ["O", 0.6897, 0.3617, 0.9659], ["O", 0.1789, 0.5768, 0.8581], ["Si", 0.7247, 0.5538, 0.8066], ["Zn", 0.6458, 0.8986, 0.7697], ["O", 0.0828, 0.5458, 0.909], ["O", 0.4289, 0.2011, 0.7817], ["O", 0.3472, 0.671, 0.9638], ["O", 0.4597, 0.6307, 0.8653], ["O", 0.9698, 0.343, 0.7582], ["O", 0.7805, 0.9182, 0.8006], ["Si", 0.5067, 0.0981, 0.6811], ["O", 0.3333, 0.1516, 0.6106], ["O", 0.9713, 0.5121, 0.9645], ["O", 0.3918, 0.8213, 0.8443], ["O", 0.5095, 0.7006, 0.7661], ["O", 0.6186, 0.0475, 0.672], ["O", 0.9213, 0.7979, 0.6999], ["O", 0.3321, 0.661, 0.6155], ["O", 0.5375, 0.5267, 0.614], ["Si", 0.7941, 0.5926, 0.8883], ["O", 0.1341, 0.7421, 0.7028], ["O", 0.6699, 0.813, 0.9678], ["O", 0.3994, 0.7537, 0.71], ["O", 0.6575, 0.8971, 0.8783], ["O", 0.3979, 0.0404, 0.8242], ["O", 0.255, 0.3881, 0.7489], ["Si", 0.8314, 0.3408, 0.6266], ["O", 0.4678, 0.3358, 0.7349], ["Si", 0.9686, 0.6846, 0.7133], ["Si", 0.8143, 0.8231, 0.68], ["Si", 0.537, 0.2979, 0.8651], ["O", 0.482, 0.0063, 0.6115], ["O", 0.1241, 0.465, 0.7135], ["Si", 0.3253, 0.6527, 0.6499], ["O", 0.5268, 0.6589, 0.9171], ["O", 0.8043, 0.5326, 0.9197], ["O", 0.9495, 0.6347, 0.874], ["O", 0.7736, 0.4531, 0.8227], ["O", 0.4224, 0.2239, 0.89], ["O", 0.1972, 0.1109, 0.8138], ["O", 0.184, 0.1602, 0.9188], ["Si", 0.0365, 0.5403, 0.8768], ["Si", 0.3333, 0.8723, 0.8174], ["O", 0.8171, 0.2684, 0.7118], ["Si", 0.3485, 0.0201, 0.6254], ["Si", 0.5992, 0.7312, 0.8864], ["O", 0.4921, 0.5689, 0.7141], ["O", 0.5957, 0.2716, 0.689], ["O", 0.8219, 0.6692, 0.6112], ["O", 0.9544, 0.8932, 0.8361]]}, "definitions": "The barrier for holes is the channel's valence edge less the insulator's, and that for electrons is the insulator's conduction edge less the channel's. By our own rule, the glass's valence edge passes over one filled level for every 20 anions, which in oxides usually puts it 0.2 to 0.7 eV under the highest, and with nitrogen can put it further. Its conduction edge passes over up to as many empty levels that are spread over fewer than ten atoms.", "run_times": ["r²SCAN and HSE06 on the channel's crystal (8 atoms): 8 s on 16 vCPUs (Intel Xeon).", "melt, quench and vibrations of the glass with PET-MAD, 6 runs (112 atoms): 1,899 to 2,480 s each on 4 vCPUs (AMD EPYC).", "r²SCAN relaxation of the glass in the DFT code, 6 runs (112 atoms): 128 to 332 s each on 16 vCPUs (AMD EPYC).", "levels of the glass in the DFT code, once with HSE06 and twice with dielectric-dependent PBE0, 6 runs (112 atoms): 210 to 525 s each on 16 vCPUs (AMD EPYC, Intel Xeon).", "melt and quench of the insulator on the channel with PET-MAD, 10 runs (292 atoms): 626 to 8,616 s each on 16 vCPUs (AMD EPYC, Intel Xeon).", "r²SCAN relaxation of the stack in the DFT code, 10 runs (388 atoms): 151 to 370 s each on 16 vCPUs (AMD EPYC, Intel Xeon)."]}